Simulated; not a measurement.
{"material": "amorphous In₀.₅Ta₀.₅O₁.₇₁N₀.₁₉ on 4H-SiC", "family": "amorphous insulators on GaN and silicon carbide", "design": {"channel": "4H-SiC", "host": "In", "guest": "Ta", "share": 0.5, "nitrogen": 0.1}, "what": "one periodic stack of amorphous In₀.₅Ta₀.₅O₁.₇₁N₀.₁₉ and 4H-SiC(0001), with two interfaces", "formula": "In17Ta17C120H24N8O68Si120", "method": "Quenched from the melt with the learned potential PET-MAD, and partly relaxed in r²SCAN with the channel's inner planes held. The barriers use this stack's line-up, HSE06 edges for the channel, and dielectric-dependent PBE0 edges for the vibrating glass. The channel is two mirrored halves, whose backs are capped with hydrogen and face each other across a gap.", "check_against_measurements": {"summary": "Barriers for holes were compared with 18 photoemission values from three groups, mostly of simple oxides on GaN. A change of insulator within one group's values was 0.63 eV off, against 1.03 eV for predicting no change, but among the metal oxides alone it was hardly better than predicting no change. Barriers for electrons failed the same check (1.6 eV off, no better than no change), and oxynitrides, the interface's own dipole and the other properties are unchecked.", "properties": {"barrier for holes": {"bar": "missed, with an error in a change of 0.63 eV, where 0.5 was allowed and predicting no change gives 1.03", "least_change_taken_as_resolved": "0.65 eV"}}, "failed": {"barrier for electrons": "an error in a change of 1.63 eV, against a bar of 0.50 and 1.60 for predicting no change"}}, "caveats": ["By our own rule, a cell is partly crystallised if its cations' strongest Bragg peak is over half a perfect crystal's. Glassy ones have 0.15 to 0.4 of it, and some lie between.", "The hybrid's gaps of these glasses can miss those of real films by about 2 eV either way. Silica's is 9.9 eV against a measured 8.9 (Afanas'ev and Stesmans, 2000), and MgO's barriers on GaN are 2.3 eV for holes and 0.1 for electrons, against a measured 1.2 and 2.8 (Supardan and colleagues, 2019)."], "caution": "Some of these results are doubtful; see the notes after them.", "quench_ps": 13.8, "partly_crystallised": false, "strongest_bragg_peak_of_the_cations": 0.339, "barriers_ev": {"electrons": 0.036, "holes": 0.982}, "r2scan_gap_at_one_k_point_ev": 0.007, "largest_force_left_ev_angstrom": 0.044, "structure_from_learned_potential": {"lattice_angstrom": [[9.228, 5.328, 0.0], [-9.228, 5.328, 0.0], [0.0, 0.0, 46.021]], "sites_fractional": [["Si", 0.9975, 0.4986, 0.5965], ["Si", 0.1647, 0.8338, 0.5962], ["Si", 0.994, 0.9973, 0.5969], ["Si", 0.1612, 0.3303, 0.5954], ["Si", 0.3349, 0.6656, 0.5956], ["Si", 0.3265, 0.1608, 0.5956], ["Si", 0.491, 0.4959, 0.5968], ["Si", 0.6648, 0.8376, 0.594], ["Si", 0.498, 0.9983, 0.5959], ["Si", 0.6633, 0.3332, 0.5961], ["Si", 0.8289, 0.668, 0.5968], ["Si", 0.8337, 0.1684, 0.5964], ["C", 0.1655, 0.6661, 0.5832], ["C", 0.3309, 0.998, 0.5816], ["C", 0.1618, 0.1638, 0.5821], ["C", 0.3286, 0.4967, 0.5815], ["C", 0.4973, 0.8328, 0.5809], ["C", 0.4954, 0.3312, 0.5828], ["C", 0.661, 0.6648, 0.5828], ["C", 0.833, 0.0027, 0.5814], ["C", 0.666, 0.1677, 0.5823], ["C", 0.8311, 0.5014, 0.5829], ["C", 0.9963, 0.8317, 0.5822], ["C", 0.9977, 0.334, 0.5816], ["Si", 0.1664, 0.6666, 0.5415], ["Si", 0.3329, 0.9996, 0.541], ["Si", 0.1655, 0.1659, 0.5411], ["Si", 0.3326, 0.4993, 0.5409], ["Si", 0.4994, 0.8333, 0.5406], ["Si", 0.499, 0.3329, 0.5413], ["Si", 0.6655, 0.6659, 0.5413], ["Si", 0.8338, 0.001, 0.5408], ["Si", 0.6667, 0.1669, 0.5413], ["Si", 0.8332, 0.5004, 0.5414], ["Si", 0.9992, 0.8331, 0.5413], ["Si", 0.9994, 0.3334, 0.5409], ["C", 0.1667, 0.5, 0.5272], ["C", 0.3333, 0.8333, 0.5272], ["C", 0.1667, 1.0, 0.5272], ["C", 0.3333, 0.3333, 0.5272], ["C", 0.5, 0.6667, 0.5272], ["C", 0.5, 0.1667, 0.5272], ["C", 0.6667, 0.5, 0.5272], ["C", 0.8333, 0.8333, 0.5272], ["C", 0.6667, 1.0, 0.5272], ["C", 0.8333, 0.3333, 0.5272], ["C", 0.0, 0.6667, 0.5272], ["C", 0.0, 0.1667, 0.5272], ["Si", 0.1667, 0.5, 0.486], ["Si", 0.3333, 0.8333, 0.486], ["Si", 0.1667, 1.0, 0.486], ["Si", 0.3333, 0.3333, 0.486], ["Si", 0.5, 0.6667, 0.486], ["Si", 0.5, 0.1667, 0.486], ["Si", 0.6667, 0.5, 0.486], ["Si", 0.8333, 0.8333, 0.486], ["Si", 0.6667, 1.0, 0.486], ["Si", 0.8333, 0.3333, 0.486], ["Si", 0.0, 0.6667, 0.486], ["Si", 0.0, 0.1667, 0.486], ["C", 0.1667, 0.6667, 0.4723], ["C", 0.3333, 0.0, 0.4723], ["C", 0.1667, 0.1667, 0.4723], ["C", 0.3333, 0.5, 0.4723], ["C", 0.5, 0.8333, 0.4723], ["C", 0.5, 0.3333, 0.4723], ["C", 0.6667, 0.6667, 0.4723], ["C", 0.8333, 0.0, 0.4723], ["C", 0.6667, 0.1667, 0.4723], ["C", 0.8333, 0.5, 0.4723], ["C", 0.0, 0.8333, 0.4723], ["C", 0.0, 0.3333, 0.4723], ["Si", 0.1667, 0.6667, 0.4313], ["Si", 0.3333, 0.0, 0.4313], ["Si", 0.1667, 0.1667, 0.4313], ["Si", 0.3333, 0.5, 0.4313], ["Si", 0.5, 0.8333, 0.4313], ["Si", 0.5, 0.3333, 0.4313], ["Si", 0.6667, 0.6667, 0.4313], ["Si", 0.8333, 0.0, 0.4313], ["Si", 0.6667, 0.1667, 0.4313], ["Si", 0.8333, 0.5, 0.4313], ["Si", 0.0, 0.8333, 0.4313], ["Si", 0.0, 0.3333, 0.4313], ["C", 1.0, 0.5, 0.4178], ["C", 0.1667, 0.8333, 0.4178], ["C", 0.0, 0.0, 0.4178], ["C", 0.1667, 0.3333, 0.4178], ["C", 0.3333, 0.6667, 0.4178], ["C", 0.3333, 0.1667, 0.4178], ["C", 0.5, 0.5, 0.4178], ["C", 0.6667, 0.8333, 0.4178], ["C", 0.5, 1.0, 0.4178], ["C", 0.6667, 0.3333, 0.4178], ["C", 0.8333, 0.6667, 0.4178], ["C", 0.8333, 0.1667, 0.4178], ["Si", 1.0, 0.5, 0.3766], ["Si", 0.1667, 0.8333, 0.3766], ["Si", 0.0, 0.0, 0.3766], ["Si", 0.1667, 0.3333, 0.3766], ["Si", 0.3333, 0.6667, 0.3766], ["Si", 0.3333, 0.1667, 0.3766], ["Si", 0.5, 0.5, 0.3766], ["Si", 0.6667, 0.8333, 0.3766], ["Si", 0.5, 1.0, 0.3766], ["Si", 0.6667, 0.3333, 0.3766], ["Si", 0.8333, 0.6667, 0.3766], ["Si", 0.8333, 0.1667, 0.3766], ["C", 0.1667, 0.6667, 0.3629], ["C", 0.3333, 0.0, 0.3629], ["C", 0.1667, 0.1667, 0.3629], ["C", 0.3333, 0.5, 0.3629], ["C", 0.5, 0.8333, 0.3629], ["C", 0.5, 0.3333, 0.3629], ["C", 0.6667, 0.6667, 0.3629], ["C", 0.8333, 0.0, 0.3629], ["C", 0.6667, 0.1667, 0.3629], ["C", 0.8333, 0.5, 0.3629], ["C", 0.0, 0.8333, 0.3629], ["C", 0.0, 0.3333, 0.3629], ["H", 0.1667, 0.6667, 0.3397], ["H", 0.3333, 0.0, 0.3397], ["H", 0.1667, 0.1667, 0.3397], ["H", 0.3333, 0.5, 0.3397], ["H", 0.5, 0.8333, 0.3397], ["H", 0.5, 0.3333, 0.3397], ["H", 0.6667, 0.6667, 0.3397], ["H", 0.8333, 0.0, 0.3397], ["H", 0.6667, 0.1667, 0.3397], ["H", 0.8333, 0.5, 0.3397], ["H", 0.0, 0.8333, 0.3397], ["H", 0.0, 0.3333, 0.3397], ["Si", 0.0023, 0.5, 0.9993], ["Si", 0.1701, 0.8387, 0.0004], ["Si", 0.005, 0.0038, 0.9996], ["Si", 0.1663, 0.3347, 0.9983], ["Si", 0.3368, 0.671, 0.0003], ["Si", 0.3349, 0.1681, 0.0005], ["Si", 0.5021, 0.5065, 0.9996], ["Si", 0.6685, 0.8355, 0.9998], ["Si", 0.5043, 0.0038, 0.9995], ["Si", 0.6698, 0.3363, 0.0001], ["Si", 0.8365, 0.6677, 0.9998], ["Si", 0.8366, 0.1702, 0.9983], ["C", 0.169, 0.6703, 0.0133], ["C", 0.3363, 0.0028, 0.0142], ["C", 0.1693, 0.1695, 0.0138], ["C", 0.3338, 0.5019, 0.0132], ["C", 0.5028, 0.8368, 0.0142], ["C", 0.5013, 0.337, 0.0131], ["C", 0.6702, 0.6693, 0.0139], ["C", 0.8367, 0.0023, 0.0128], ["C", 0.6702, 0.17, 0.0135], ["C", 0.8357, 0.5016, 0.014], ["C", 0.0017, 0.8358, 0.0137], ["C", 0.0018, 0.3348, 0.0137], ["Si", 0.167, 0.6672, 0.0543], ["Si", 0.3339, 0.0003, 0.0547], ["Si", 0.1669, 0.1673, 0.0544], ["Si", 0.3331, 0.5, 0.0542], ["Si", 0.5005, 0.834, 0.0546], ["Si", 0.5001, 0.3341, 0.0543], ["Si", 0.6674, 0.6671, 0.0545], ["Si", 0.834, 0.0006, 0.054], ["Si", 0.6677, 0.1674, 0.0542], ["Si", 0.8337, 0.4999, 0.0545], ["Si", 1.0, 0.8338, 0.0545], ["Si", 0.0001, 0.3334, 0.0541], ["C", 0.1667, 0.5, 0.0683], ["C", 0.3333, 0.8333, 0.0683], ["C", 0.1667, 1.0, 0.0683], ["C", 0.3333, 0.3333, 0.0683], ["C", 0.5, 0.6667, 0.0683], ["C", 0.5, 0.1667, 0.0683], ["C", 0.6667, 0.5, 0.0683], ["C", 0.8333, 0.8333, 0.0683], ["C", 0.6667, 1.0, 0.0683], ["C", 0.8333, 0.3333, 0.0683], ["C", 0.0, 0.6667, 0.0683], ["C", 0.0, 0.1667, 0.0683], ["Si", 0.1667, 0.5, 0.1094], ["Si", 0.3333, 0.8333, 0.1094], ["Si", 0.1667, 1.0, 0.1094], ["Si", 0.3333, 0.3333, 0.1094], ["Si", 0.5, 0.6667, 0.1094], ["Si", 0.5, 0.1667, 0.1094], ["Si", 0.6667, 0.5, 0.1094], ["Si", 0.8333, 0.8333, 0.1094], ["Si", 0.6667, 1.0, 0.1094], ["Si", 0.8333, 0.3333, 0.1094], ["Si", 0.0, 0.6667, 0.1094], ["Si", 0.0, 0.1667, 0.1094], ["C", 0.1667, 0.6667, 0.1231], ["C", 0.3333, 0.0, 0.1231], ["C", 0.1667, 0.1667, 0.1231], ["C", 0.3333, 0.5, 0.1231], ["C", 0.5, 0.8333, 0.1231], ["C", 0.5, 0.3333, 0.1231], ["C", 0.6667, 0.6667, 0.1231], ["C", 0.8333, 0.0, 0.1231], ["C", 0.6667, 0.1667, 0.1231], ["C", 0.8333, 0.5, 0.1231], ["C", 0.0, 0.8333, 0.1231], ["C", 0.0, 0.3333, 0.1231], ["Si", 0.1667, 0.6667, 0.1641], ["Si", 0.3333, 0.0, 0.1641], ["Si", 0.1667, 0.1667, 0.1641], ["Si", 0.3333, 0.5, 0.1641], ["Si", 0.5, 0.8333, 0.1641], ["Si", 0.5, 0.3333, 0.1641], ["Si", 0.6667, 0.6667, 0.1641], ["Si", 0.8333, 0.0, 0.1641], ["Si", 0.6667, 0.1667, 0.1641], ["Si", 0.8333, 0.5, 0.1641], ["Si", 0.0, 0.8333, 0.1641], ["Si", 0.0, 0.3333, 0.1641], ["C", 1.0, 0.5, 0.1777], ["C", 0.1667, 0.8333, 0.1777], ["C", 0.0, 0.0, 0.1777], ["C", 0.1667, 0.3333, 0.1777], ["C", 0.3333, 0.6667, 0.1777], ["C", 0.3333, 0.1667, 0.1777], ["C", 0.5, 0.5, 0.1777], ["C", 0.6667, 0.8333, 0.1777], ["C", 0.5, 1.0, 0.1777], ["C", 0.6667, 0.3333, 0.1777], ["C", 0.8333, 0.6667, 0.1777], ["C", 0.8333, 0.1667, 0.1777], ["Si", 1.0, 0.5, 0.2188], ["Si", 0.1667, 0.8333, 0.2188], ["Si", 0.0, 0.0, 0.2188], ["Si", 0.1667, 0.3333, 0.2188], ["Si", 0.3333, 0.6667, 0.2188], ["Si", 0.3333, 0.1667, 0.2188], ["Si", 0.5, 0.5, 0.2188], ["Si", 0.6667, 0.8333, 0.2188], ["Si", 0.5, 1.0, 0.2188], ["Si", 0.6667, 0.3333, 0.2188], ["Si", 0.8333, 0.6667, 0.2188], ["Si", 0.8333, 0.1667, 0.2188], ["C", 0.1667, 0.6667, 0.2325], ["C", 0.3333, 0.0, 0.2325], ["C", 0.1667, 0.1667, 0.2325], ["C", 0.3333, 0.5, 0.2325], ["C", 0.5, 0.8333, 0.2325], ["C", 0.5, 0.3333, 0.2325], ["C", 0.6667, 0.6667, 0.2325], ["C", 0.8333, 0.0, 0.2325], ["C", 0.6667, 0.1667, 0.2325], ["C", 0.8333, 0.5, 0.2325], ["C", 0.0, 0.8333, 0.2325], ["C", 0.0, 0.3333, 0.2325], ["H", 0.1667, 0.6667, 0.2558], ["H", 0.3333, 0.0, 0.2558], ["H", 0.1667, 0.1667, 0.2558], ["H", 0.3333, 0.5, 0.2558], ["H", 0.5, 0.8333, 0.2558], ["H", 0.5, 0.3333, 0.2558], ["H", 0.6667, 0.6667, 0.2558], ["H", 0.8333, 0.0, 0.2558], ["H", 0.6667, 0.1667, 0.2558], ["H", 0.8333, 0.5, 0.2558], ["H", 0.0, 0.8333, 0.2558], ["H", 0.0, 0.3333, 0.2558], ["O", 0.1734, 0.6915, 0.9065], ["O", 0.3806, 0.537, 0.9151], ["Ta", 0.7908, 0.8408, 0.6597], ["O", 0.8479, 0.5275, 0.9119], ["Ta", 0.4024, 0.0367, 0.7112], ["N", 0.0965, 0.6868, 0.8113], ["O", 0.6636, 0.3402, 0.9646], ["O", 0.6596, 0.3369, 0.632], ["O", 0.9199, 0.6059, 0.7005], ["O", 0.3354, 0.5964, 0.7936], ["O", 0.3289, 0.9969, 0.9165], ["Ta", 0.5848, 0.8722, 0.7167], ["O", 0.6197, 0.0698, 0.6995], ["N", 0.246, 0.9186, 0.8591], ["Ta", 0.4197, 0.0661, 0.832], ["O", 0.3705, 0.4379, 0.6883], ["O", 0.8199, 0.6704, 0.6328], ["Ta", 0.8555, 0.3789, 0.8921], ["N", 0.5885, 0.7458, 0.7451], ["In", 0.6725, 0.3905, 0.8227], ["O", 0.029, 0.0159, 0.9639], ["O", 0.7604, 0.0434, 0.7493], ["In", 0.4374, 0.3175, 0.6635], ["O", 0.6447, 0.4437, 0.688], ["O", 0.0105, 0.2362, 0.6956], ["O", 0.3071, 0.1464, 0.631], ["In", 0.6524, 0.1528, 0.6561], ["O", 0.7547, 0.3391, 0.7372], ["N", 0.4185, 0.8996, 0.8087], ["In", 0.3765, 0.3134, 0.8822], ["O", 0.2092, 0.1488, 0.6804], ["In", 0.8144, 0.8675, 0.7594], ["Ta", 0.1803, 0.0228, 0.9367], ["O", 0.2731, 0.0717, 0.8114], ["In", 0.8304, 0.2162, 0.7181], ["O", 0.0985, 0.7344, 0.7501], ["O", 0.1654, 0.8505, 0.9648], ["O", 0.8223, 0.396, 0.8542], ["Ta", 0.4958, 0.6993, 0.9377], ["O", 0.7599, 0.9371, 0.6911], ["Ta", 0.0363, 0.7982, 0.7169], ["O", 0.8467, 0.3324, 0.6768], ["Ta", 0.0312, 0.3491, 0.6609], ["O", 0.5121, 0.003, 0.8668], ["O", 0.5109, 0.5283, 0.9642], ["Ta", 0.4046, 0.5958, 0.6656], ["O", 0.6169, 0.6752, 0.6711], ["O", 0.8364, 0.6788, 0.7443], ["O", 0.6799, 0.8577, 0.6288], ["In", 0.6642, 0.5093, 0.9378], ["O", 0.5547, 0.4495, 0.7478], ["O", 0.8387, 0.1695, 0.9635], ["O", 0.6964, 0.8807, 0.8027], ["Ta", 0.9605, 0.6696, 0.782], ["In", 0.8311, 0.5142, 0.6595], ["In", 0.5983, 0.0017, 0.7814], ["O", 0.0268, 0.3692, 0.8983], ["O", 0.4898, 0.2611, 0.8503], ["In", 0.2443, 0.4799, 0.8795], ["O", 0.5066, 0.007, 0.9648], ["O", 0.4642, 0.935, 0.74], ["O", 0.3527, 0.6784, 0.9649], ["Ta", 0.3231, 0.8499, 0.8869], ["O", 0.6415, 0.5762, 0.8269], ["O", 0.8438, 0.1816, 0.632], ["In", 0.1787, 0.1947, 0.7228], ["O", 0.9568, 0.8468, 0.6801], ["Ta", 0.2874, 0.7057, 0.8164], ["O", 0.3103, 0.681, 0.8584], ["In", 0.0939, 0.886, 0.8276], ["O", 0.4655, 0.481, 0.6323], ["O", 0.4726, 0.1561, 0.6776], ["O", 0.0171, 0.9611, 0.7349], ["O", 0.4946, 0.84, 0.9122], ["In", 0.001, 0.2005, 0.9347], ["O", 0.8427, 0.6612, 0.9644], ["O", 0.1654, 0.8484, 0.6315], ["O", 0.6538, 0.824, 0.9649], ["In", 0.534, 0.1631, 0.9362], ["O", 0.6827, 0.6999, 0.9164], ["In", 0.0285, 0.667, 0.939], ["O", 0.8096, 0.4859, 0.7884], ["O", 0.3293, 0.1521, 0.9647], ["O", 0.2181, 0.3573, 0.7494], ["O", 0.0072, 0.5021, 0.9646], ["O", 0.6011, 0.1758, 0.8078], ["Ta", 0.7466, 0.7746, 0.8281], ["O", 0.3536, 0.1441, 0.7334], ["O", 0.9889, 0.4875, 0.6323], ["O", 0.0126, 0.854, 0.9163], ["Ta", 0.8482, 0.8445, 0.896], ["O", 0.1856, 0.5153, 0.6739], ["N", 0.983, 0.9814, 0.6341], ["Ta", 0.7129, 0.4822, 0.7267], ["O", 0.1629, 0.328, 0.9635], ["O", 0.5022, 0.9949, 0.6304], ["In", 0.6759, 0.9975, 0.8876], ["O", 0.7126, 0.2016, 0.9069], ["O", 0.4346, 0.7504, 0.6917], ["In", 0.4133, 0.5324, 0.7555], ["O", 0.3576, 0.6627, 0.6302], ["N", 0.8712, 0.0253, 0.9049], ["O", 0.689, 0.827, 0.8641], ["N", 0.9092, 0.8117, 0.7983], ["O", 0.9143, 0.8242, 0.8569], ["N", 0.214, 0.8974, 0.6951], ["Ta", 0.1402, 0.9808, 0.6571], ["O", 0.1857, 0.165, 0.9128], ["O", 0.5262, 0.33, 0.9129], ["O", 0.1449, 0.3255, 0.6309]]}, "structure_after_r2scan": {"lattice_angstrom": [[9.228, 5.328, 0.0], [-9.228, 5.328, 0.0], [0.0, 0.0, 46.021]], "sites_fractional": [["Si", 0.9982, 0.4978, 0.5965], ["Si", 0.1665, 0.8339, 0.5959], ["Si", 0.9959, 0.9975, 0.597], ["Si", 0.162, 0.3301, 0.5952], ["Si", 0.3362, 0.6654, 0.5956], ["Si", 0.3276, 0.1609, 0.5955], ["Si", 0.4918, 0.4954, 0.5968], ["Si", 0.666, 0.8369, 0.5943], ["Si", 0.4987, 0.9977, 0.5957], ["Si", 0.6635, 0.332, 0.5962], ["Si", 0.8293, 0.6666, 0.5967], ["Si", 0.8344, 0.1677, 0.5961], ["C", 0.1658, 0.665, 0.5832], ["C", 0.3315, 0.9976, 0.5813], ["C", 0.1624, 0.1633, 0.582], ["C", 0.3287, 0.4958, 0.5814], ["C", 0.4979, 0.8318, 0.581], ["C", 0.4958, 0.3303, 0.5827], ["C", 0.6612, 0.6639, 0.5828], ["C", 0.8332, 0.0012, 0.5813], ["C", 0.6658, 0.1664, 0.5821], ["C", 0.831, 0.4996, 0.5829], ["C", 0.9965, 0.8298, 0.5821], ["C", 0.9979, 0.333, 0.5814], ["Si", 0.1669, 0.6667, 0.5415], ["Si", 0.3334, 0.9998, 0.5409], ["Si", 0.1658, 0.166, 0.5411], ["Si", 0.3329, 0.4995, 0.5409], ["Si", 0.4999, 0.8334, 0.5407], ["Si", 0.4994, 0.333, 0.5414], ["Si", 0.6658, 0.6661, 0.5414], ["Si", 0.8344, 0.0011, 0.5409], ["Si", 0.6671, 0.167, 0.5413], ["Si", 0.8334, 0.5004, 0.5415], ["Si", 0.9996, 0.8334, 0.5413], ["Si", 0.9998, 0.3336, 0.5409], ["C", 0.1667, 0.5, 0.5272], ["C", 0.3333, 0.8333, 0.5272], ["C", 0.1667, 1.0, 0.5272], ["C", 0.3333, 0.3333, 0.5272], ["C", 0.5, 0.6667, 0.5272], ["C", 0.5, 0.1667, 0.5272], ["C", 0.6667, 0.5, 0.5272], ["C", 0.8333, 0.8333, 0.5272], ["C", 0.6667, 1.0, 0.5272], ["C", 0.8333, 0.3333, 0.5272], ["C", 0.0, 0.6667, 0.5272], ["C", 0.0, 0.1667, 0.5272], ["Si", 0.1667, 0.5, 0.486], ["Si", 0.3333, 0.8333, 0.486], ["Si", 0.1667, 1.0, 0.486], ["Si", 0.3333, 0.3333, 0.486], ["Si", 0.5, 0.6667, 0.486], ["Si", 0.5, 0.1667, 0.486], ["Si", 0.6667, 0.5, 0.486], ["Si", 0.8333, 0.8333, 0.486], ["Si", 0.6667, 1.0, 0.486], ["Si", 0.8333, 0.3333, 0.486], ["Si", 0.0, 0.6667, 0.486], ["Si", 0.0, 0.1667, 0.486], ["C", 0.1667, 0.6667, 0.4723], ["C", 0.3333, 0.0, 0.4723], ["C", 0.1667, 0.1667, 0.4723], ["C", 0.3333, 0.5, 0.4723], ["C", 0.5, 0.8333, 0.4723], ["C", 0.5, 0.3333, 0.4723], ["C", 0.6667, 0.6667, 0.4723], ["C", 0.8333, 0.0, 0.4723], ["C", 0.6667, 0.1667, 0.4723], ["C", 0.8333, 0.5, 0.4723], ["C", 0.0, 0.8333, 0.4723], ["C", 0.0, 0.3333, 0.4723], ["Si", 0.1667, 0.6667, 0.4313], ["Si", 0.3333, 0.0, 0.4313], ["Si", 0.1667, 0.1667, 0.4313], ["Si", 0.3333, 0.5, 0.4313], ["Si", 0.5, 0.8333, 0.4313], ["Si", 0.5, 0.3333, 0.4313], ["Si", 0.6667, 0.6667, 0.4313], ["Si", 0.8333, 0.0, 0.4313], ["Si", 0.6667, 0.1667, 0.4313], ["Si", 0.8333, 0.5, 0.4313], ["Si", 0.0, 0.8333, 0.4313], ["Si", 0.0, 0.3333, 0.4313], ["C", 1.0, 0.5, 0.4178], ["C", 0.1667, 0.8333, 0.4178], ["C", 0.0, 0.0, 0.4178], ["C", 0.1667, 0.3333, 0.4178], ["C", 0.3333, 0.6667, 0.4178], ["C", 0.3333, 0.1667, 0.4178], ["C", 0.5, 0.5, 0.4178], ["C", 0.6667, 0.8333, 0.4178], ["C", 0.5, 1.0, 0.4178], ["C", 0.6667, 0.3333, 0.4178], ["C", 0.8333, 0.6667, 0.4178], ["C", 0.8333, 0.1667, 0.4178], ["Si", 1.0, 0.5, 0.3766], ["Si", 0.1667, 0.8333, 0.3766], ["Si", 0.0, 0.0, 0.3766], ["Si", 0.1667, 0.3333, 0.3766], ["Si", 0.3333, 0.6667, 0.3766], ["Si", 0.3333, 0.1667, 0.3766], ["Si", 0.5, 0.5, 0.3766], ["Si", 0.6667, 0.8333, 0.3766], ["Si", 0.5, 1.0, 0.3766], ["Si", 0.6667, 0.3333, 0.3766], ["Si", 0.8333, 0.6667, 0.3766], ["Si", 0.8333, 0.1667, 0.3766], ["C", 0.1667, 0.6667, 0.3629], ["C", 0.3333, 0.0, 0.3629], ["C", 0.1667, 0.1667, 0.3629], ["C", 0.3333, 0.5, 0.3629], ["C", 0.5, 0.8333, 0.3629], ["C", 0.5, 0.3333, 0.3629], ["C", 0.6667, 0.6667, 0.3629], ["C", 0.8333, 0.0, 0.3629], ["C", 0.6667, 0.1667, 0.3629], ["C", 0.8333, 0.5, 0.3629], ["C", 0.0, 0.8333, 0.3629], ["C", 0.0, 0.3333, 0.3629], ["H", 0.1667, 0.6667, 0.3397], ["H", 0.3333, 0.0, 0.3397], ["H", 0.1667, 0.1667, 0.3397], ["H", 0.3333, 0.5, 0.3397], ["H", 0.5, 0.8333, 0.3397], ["H", 0.5, 0.3333, 0.3397], ["H", 0.6667, 0.6667, 0.3397], ["H", 0.8333, 0.0, 0.3397], ["H", 0.6667, 0.1667, 0.3397], ["H", 0.8333, 0.5, 0.3397], ["H", 0.0, 0.8333, 0.3397], ["H", 0.0, 0.3333, 0.3397], ["Si", 0.003, 0.4992, 0.9991], ["Si", 0.1702, 0.8373, 0.0003], ["Si", 0.0057, 0.0032, 0.9992], ["Si", 0.1676, 0.3344, 0.998], ["Si", 0.3368, 0.6697, 0.0001], ["Si", 0.336, 0.1674, 0.0002], ["Si", 0.5027, 0.5053, 0.9995], ["Si", 0.669, 0.8347, 0.9994], ["Si", 0.5044, 0.0023, 0.9993], ["Si", 0.6702, 0.3352, 0.9998], ["Si", 0.8368, 0.6669, 0.9996], ["Si", 0.8368, 0.1693, 0.9979], ["C", 0.1686, 0.6684, 0.0131], ["C", 0.3359, 0.0012, 0.0141], ["C", 0.1693, 0.1681, 0.0136], ["C", 0.3335, 0.5002, 0.0131], ["C", 0.5022, 0.8347, 0.014], ["C", 0.5012, 0.3357, 0.0129], ["C", 0.6699, 0.6677, 0.0138], ["C", 0.8364, 0.0007, 0.0125], ["C", 0.6694, 0.1681, 0.0134], ["C", 0.8352, 0.4998, 0.0139], ["C", 0.0012, 0.8344, 0.0135], ["C", 0.001, 0.3328, 0.0136], ["Si", 0.1674, 0.6673, 0.0543], ["Si", 0.3342, 0.0004, 0.0546], ["Si", 0.1674, 0.1675, 0.0543], ["Si", 0.3334, 0.5, 0.0541], ["Si", 0.5008, 0.8341, 0.0545], ["Si", 0.5004, 0.3342, 0.0542], ["Si", 0.6678, 0.6673, 0.0544], ["Si", 0.8343, 0.0006, 0.0539], ["Si", 0.668, 0.1674, 0.0542], ["Si", 0.834, 0.5001, 0.0545], ["Si", 0.0002, 0.8339, 0.0544], ["Si", 0.0005, 0.3335, 0.0541], ["C", 0.1667, 0.5, 0.0683], ["C", 0.3333, 0.8333, 0.0683], ["C", 0.1667, 1.0, 0.0683], ["C", 0.3333, 0.3333, 0.0683], ["C", 0.5, 0.6667, 0.0683], ["C", 0.5, 0.1667, 0.0683], ["C", 0.6667, 0.5, 0.0683], ["C", 0.8333, 0.8333, 0.0683], ["C", 0.6667, 1.0, 0.0683], ["C", 0.8333, 0.3333, 0.0683], ["C", 0.0, 0.6667, 0.0683], ["C", 0.0, 0.1667, 0.0683], ["Si", 0.1667, 0.5, 0.1094], ["Si", 0.3333, 0.8333, 0.1094], ["Si", 0.1667, 1.0, 0.1094], ["Si", 0.3333, 0.3333, 0.1094], ["Si", 0.5, 0.6667, 0.1094], ["Si", 0.5, 0.1667, 0.1094], ["Si", 0.6667, 0.5, 0.1094], ["Si", 0.8333, 0.8333, 0.1094], ["Si", 0.6667, 1.0, 0.1094], ["Si", 0.8333, 0.3333, 0.1094], ["Si", 0.0, 0.6667, 0.1094], ["Si", 0.0, 0.1667, 0.1094], ["C", 0.1667, 0.6667, 0.1231], ["C", 0.3333, 0.0, 0.1231], ["C", 0.1667, 0.1667, 0.1231], ["C", 0.3333, 0.5, 0.1231], ["C", 0.5, 0.8333, 0.1231], ["C", 0.5, 0.3333, 0.1231], ["C", 0.6667, 0.6667, 0.1231], ["C", 0.8333, 0.0, 0.1231], ["C", 0.6667, 0.1667, 0.1231], ["C", 0.8333, 0.5, 0.1231], ["C", 0.0, 0.8333, 0.1231], ["C", 0.0, 0.3333, 0.1231], ["Si", 0.1667, 0.6667, 0.1641], ["Si", 0.3333, 0.0, 0.1641], ["Si", 0.1667, 0.1667, 0.1641], ["Si", 0.3333, 0.5, 0.1641], ["Si", 0.5, 0.8333, 0.1641], ["Si", 0.5, 0.3333, 0.1641], ["Si", 0.6667, 0.6667, 0.1641], ["Si", 0.8333, 0.0, 0.1641], ["Si", 0.6667, 0.1667, 0.1641], ["Si", 0.8333, 0.5, 0.1641], ["Si", 0.0, 0.8333, 0.1641], ["Si", 0.0, 0.3333, 0.1641], ["C", 1.0, 0.5, 0.1777], ["C", 0.1667, 0.8333, 0.1777], ["C", 0.0, 0.0, 0.1777], ["C", 0.1667, 0.3333, 0.1777], ["C", 0.3333, 0.6667, 0.1777], ["C", 0.3333, 0.1667, 0.1777], ["C", 0.5, 0.5, 0.1777], ["C", 0.6667, 0.8333, 0.1777], ["C", 0.5, 1.0, 0.1777], ["C", 0.6667, 0.3333, 0.1777], ["C", 0.8333, 0.6667, 0.1777], ["C", 0.8333, 0.1667, 0.1777], ["Si", 1.0, 0.5, 0.2188], ["Si", 0.1667, 0.8333, 0.2188], ["Si", 0.0, 0.0, 0.2188], ["Si", 0.1667, 0.3333, 0.2188], ["Si", 0.3333, 0.6667, 0.2188], ["Si", 0.3333, 0.1667, 0.2188], ["Si", 0.5, 0.5, 0.2188], ["Si", 0.6667, 0.8333, 0.2188], ["Si", 0.5, 1.0, 0.2188], ["Si", 0.6667, 0.3333, 0.2188], ["Si", 0.8333, 0.6667, 0.2188], ["Si", 0.8333, 0.1667, 0.2188], ["C", 0.1667, 0.6667, 0.2325], ["C", 0.3333, 0.0, 0.2325], ["C", 0.1667, 0.1667, 0.2325], ["C", 0.3333, 0.5, 0.2325], ["C", 0.5, 0.8333, 0.2325], ["C", 0.5, 0.3333, 0.2325], ["C", 0.6667, 0.6667, 0.2325], ["C", 0.8333, 0.0, 0.2325], ["C", 0.6667, 0.1667, 0.2325], ["C", 0.8333, 0.5, 0.2325], ["C", 0.0, 0.8333, 0.2325], ["C", 0.0, 0.3333, 0.2325], ["H", 0.1667, 0.6667, 0.2558], ["H", 0.3333, 0.0, 0.2558], ["H", 0.1667, 0.1667, 0.2558], ["H", 0.3333, 0.5, 0.2558], ["H", 0.5, 0.8333, 0.2558], ["H", 0.5, 0.3333, 0.2558], ["H", 0.6667, 0.6667, 0.2558], ["H", 0.8333, 0.0, 0.2558], ["H", 0.6667, 0.1667, 0.2558], ["H", 0.8333, 0.5, 0.2558], ["H", 0.0, 0.8333, 0.2558], ["H", 0.0, 0.3333, 0.2558], ["O", 0.169, 0.6851, 0.9068], ["O", 0.3838, 0.5333, 0.9148], ["Ta", 0.7926, 0.8359, 0.6597], ["O", 0.8473, 0.5235, 0.9113], ["Ta", 0.4043, 0.0302, 0.7113], ["N", 0.1052, 0.6766, 0.8107], ["O", 0.6641, 0.3371, 0.9644], ["O", 0.6591, 0.3331, 0.632], ["O", 0.9196, 0.6001, 0.7001], ["O", 0.3414, 0.5852, 0.7948], ["O", 0.331, 0.9914, 0.9165], ["Ta", 0.5879, 0.866, 0.7167], ["O", 0.6229, 0.065, 0.6995], ["N", 0.252, 0.909, 0.8587], ["Ta", 0.4267, 0.055, 0.832], ["O", 0.3709, 0.4347, 0.6877], ["O", 0.8198, 0.6666, 0.6326], ["Ta", 0.8606, 0.3759, 0.8921], ["N", 0.5913, 0.7387, 0.7448], ["In", 0.6813, 0.3806, 0.822], ["O", 0.0299, 0.0147, 0.9635], ["O", 0.7636, 0.035, 0.7487], ["In", 0.4416, 0.3151, 0.6637], ["O", 0.6448, 0.4371, 0.6882], ["O", 0.0129, 0.2319, 0.6953], ["O", 0.3089, 0.145, 0.6308], ["In", 0.653, 0.1475, 0.6561], ["O", 0.7581, 0.3338, 0.7368], ["N", 0.4259, 0.8884, 0.8087], ["In", 0.3827, 0.3032, 0.8807], ["O", 0.2122, 0.1478, 0.6801], ["In", 0.8177, 0.8592, 0.7601], ["Ta", 0.184, 0.0197, 0.9367], ["O", 0.2798, 0.0599, 0.8114], ["In", 0.8328, 0.21, 0.7182], ["O", 0.1032, 0.731, 0.7495], ["O", 0.1654, 0.8472, 0.9647], ["O", 0.8314, 0.3902, 0.854], ["Ta", 0.4945, 0.6925, 0.938], ["O", 0.7633, 0.933, 0.691], ["Ta", 0.0363, 0.7915, 0.7167], ["O", 0.8483, 0.3278, 0.6765], ["Ta", 0.0327, 0.3459, 0.6611], ["O", 0.5127, 0.9924, 0.8668], ["O", 0.5105, 0.5246, 0.964], ["Ta", 0.4045, 0.5932, 0.6656], ["O", 0.6182, 0.6714, 0.671], ["O", 0.8386, 0.6728, 0.7441], ["O", 0.681, 0.8552, 0.6292], ["In", 0.663, 0.5036, 0.9374], ["O", 0.5569, 0.4417, 0.7481], ["O", 0.8371, 0.1676, 0.9631], ["O", 0.7068, 0.8748, 0.8022], ["Ta", 0.9693, 0.662, 0.782], ["In", 0.8308, 0.5093, 0.6593], ["In", 0.6044, 0.9917, 0.7815], ["O", 0.0298, 0.3629, 0.8986], ["O", 0.4984, 0.2515, 0.8494], ["In", 0.2466, 0.4657, 0.8796], ["O", 0.5048, 0.0012, 0.9646], ["O", 0.4662, 0.9283, 0.7397], ["O", 0.3499, 0.6733, 0.9646], ["Ta", 0.3226, 0.8396, 0.8879], ["O", 0.6502, 0.5677, 0.8264], ["O", 0.8439, 0.1784, 0.6317], ["In", 0.179, 0.188, 0.7229], ["O", 0.9602, 0.843, 0.6795], ["Ta", 0.2943, 0.6957, 0.8176], ["O", 0.3107, 0.67, 0.8597], ["In", 0.0981, 0.8764, 0.8278], ["O", 0.4656, 0.4779, 0.6321], ["O", 0.4701, 0.1466, 0.6772], ["O", 0.0182, 0.9546, 0.7343], ["O", 0.4957, 0.8341, 0.9121], ["In", 0.0007, 0.1934, 0.9349], ["O", 0.841, 0.6579, 0.9642], ["O", 0.1671, 0.8473, 0.6311], ["O", 0.6548, 0.8214, 0.9645], ["In", 0.5392, 0.1586, 0.9359], ["O", 0.6828, 0.6951, 0.9164], ["In", 0.0249, 0.6632, 0.9393], ["O", 0.8166, 0.4783, 0.7874], ["O", 0.3318, 0.1512, 0.9645], ["O", 0.2207, 0.3524, 0.7491], ["O", 0.0048, 0.4972, 0.9644], ["O", 0.6094, 0.1649, 0.8076], ["Ta", 0.7507, 0.7657, 0.8284], ["O", 0.3547, 0.1379, 0.733], ["O", 0.9889, 0.4852, 0.6321], ["O", 0.0144, 0.8498, 0.9164], ["Ta", 0.8503, 0.8387, 0.8962], ["O", 0.1859, 0.5138, 0.6739], ["N", 0.9855, 0.9777, 0.6341], ["Ta", 0.7151, 0.4759, 0.727], ["O", 0.163, 0.3263, 0.9633], ["O", 0.5011, 0.9927, 0.6302], ["In", 0.6787, 0.9913, 0.8876], ["O", 0.7159, 0.1977, 0.9064], ["O", 0.4354, 0.7479, 0.6916], ["In", 0.4172, 0.5259, 0.7561], ["O", 0.3587, 0.661, 0.6302], ["N", 0.8735, 0.0202, 0.9047], ["O", 0.6905, 0.8181, 0.8638], ["N", 0.9156, 0.8015, 0.7985], ["O", 0.9185, 0.8205, 0.857], ["N", 0.2145, 0.8937, 0.6947], ["Ta", 0.1461, 0.9786, 0.6576], ["O", 0.1887, 0.1585, 0.9123], ["O", 0.5292, 0.323, 0.9122], ["O", 0.1453, 0.3236, 0.6306]]}, "definitions": "The barrier for holes is the channel's valence edge less the insulator's, and that for electrons is the insulator's conduction edge less the channel's. By our own rule, the glass's valence edge passes over one filled level for every 20 anions, which in oxides usually puts it 0.2 to 0.7 eV under the highest, and with nitrogen can put it further. Its conduction edge passes over up to as many empty levels that are spread over fewer than ten atoms.", "notes_on_the_results": {"known_limit": "Against 12 measured cases on GaN and SiC, ten of this method's conduction edges were within about 0.8 eV, as often high as low. MgO's was about 3 eV too low, and that of an oxide of Al and Ti 1.5 eV too high. So a change in the barrier for electrons between insulators was no better than predicting none. "}, "run_times": ["r²SCAN and HSE06 on the channel's crystal (8 atoms): 8 s on 16 vCPUs (Intel Xeon).", "melt, quench and vibrations of the glass with PET-MAD, 6 runs (105 atoms): 2,092 to 3,277 s each on 4 vCPUs (AMD EPYC).", "r²SCAN relaxation of the glass in the DFT code, 6 runs (105 atoms): 277 to 630 s each on 16 vCPUs (AMD EPYC, Intel Xeon).", "levels of the glass in the DFT code, once with HSE06 and twice with dielectric-dependent PBE0, 6 runs (105 atoms): 252 to 620 s each on 16 vCPUs (AMD EPYC, Intel Xeon).", "melt and quench of the insulator on the channel with PET-MAD, 10 runs (278 atoms): 960 to 1,869 s each on 16 vCPUs (AMD EPYC, Intel Xeon).", "r²SCAN relaxation of the stack in the DFT code, 10 runs (374 atoms): 170 to 599 s each on 16 vCPUs (AMD EPYC, Intel Xeon)."]}